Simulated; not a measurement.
{"formula": "WFe2", "space_group": "P6_3/mmc", "property": "optical response and colour of a metal", "method": {"name": "r²SCAN", "program": "dft", "known_error": "In our tests on 21 metals, its reflectance near 633 nm missed the measured one by 4 percentage points in the median, but by 19 to 28 in copper, TiN and AuAl₂, and in an earlier test by 38 in VN."}, "notes": ["The spectrum is that of independent particles, without local fields or spin–orbit coupling. The free electrons' damping isn't calculated, but taken as 0.1 eV. The transitions between bands are smeared by 0.1 eV, and their lifetimes, which would smooth peaks and dips, are left out.", "A reflectance is a flat surface's at normal incidence, and the colour is that of its mirror reflection in daylight. They and ε are means over polarisations. The film is free-standing and has that mean ε, and the sunlight is AM1.5G. The sphere is far smaller than the wavelength, and a value for a range is a mean over photon energy.", "These are the figures of the magnetic order that is given, and can change much with that order. The plasma energy and colour can be far off if the moments are false.", "The lowest plasmon is taken as the first energy at which ε₁ rises through zero with an ε₂ under 2, or under 5 if that zero is sharp. The strongest peak of energy loss can lie far higher. Over 8 eV ε₁ often grazes zero, so the plasmon can be many eV wide, and another zero could have counted. Its energy hasn't been tested against measurement.", "The remaining notes are on the crystal's structure and ground state.", "r²SCAN puts the magnetic metals Cr, Fe and Co too low in energy beside many of their compounds, so one that has been made can seem unstable, most of all where that element is among its competing phases.", "r²SCAN can give a metal moments that are too large, or that the real one lacks, and can choose the wrong order."], "values": {"unscreened_plasma_energy_of_free_electrons_eV": 2.92, "polarisation_of_plasmon_and_onset": "none, as they are those of the mean ε", "lowest_plasmon_eV": 22.0, "interband_onset_eV": null, "reflectance_percent": {"450 nm": 57, "550 nm": 60, "633 nm": 59, "650 nm": 59}, "permittivity_at_633_nm": {"ε1": 6.3, "ε2": 33}, "interband_ε2": {"0.5 eV": 75, "0.75 eV": 62, "1 eV": 47, "1.25 eV": 37, "1.5 eV": 35, "2 eV": 33, "3 eV": 22, "5 eV": 14}, "colour_CIELAB": {"L*": 82, "a*": -1, "b*": 2, "C*": 2}, "sunlight_absorbed_by_an_opaque_piece_percent": 39, "daylight_through_a_10_nm_film_percent": 13, "width_of_hyperbolic_range_eV": 0.0, "absorption_of_a_small_sphere_in_water_um2_per_um3": {"400 to 700 nm": 9.8, "700 to 1350 nm": 3.6}, "mean_interband_ε2_from_800_to_2500_nm": 49}, "structure": {"cell": {"a": 4.785, "c": 7.806}, "sites": [["W", "4f", "1/3", "2/3", 0.06], ["Fe", "2a", 0, 0, 0], ["Fe", "6h", 0.8301, 0.6602, 0.25]], "relaxed_in": "r²SCAN", "starting_structure": "a calculated one from the Materials Project"}, "ground_state": {"method": "r²SCAN", "program": "dft", "energy_above_hull_meV_per_atom": 133, "magnetic_order": "ferromagnetic"}, "notes_on_the_results": {"notes": ["The free electrons' plasma energy is 2.92 eV (2.9 across c and 3.0 along c). The mean ε₁ first rises through zero at 0.36 eV, but with an ε₂ of 102 that is too damped to count as a plasmon. The lowest zero that is sharp, or has little loss, is the plasmon at 22.00 eV.", "The mean ε₂ of the transitions between bands is already over 1 at 0.3 eV, the lowest energy that is looked at, so no onset is given. A clear window, in which it stays under 1 just above the plasmon, is looked for only where the plasmon lies under 5 eV.", "The absorption of a small sphere of it in water has no strong, clear peak between 0.5 and 5 eV, but rises to 36 μm² per μm³ by 5 eV. The sphere's plasmon needs ε₁ near −3.5 and a small ε₂.", "From 4.01 eV to 4.26 eV, ε₁ is negative for one polarisation and positive for another, and that is the widest of several such stretches. But to count as hyperbolic it has to be larger in size than ε₂ in both, and no such range is 0.05 eV wide. Within that stretch it comes nearest at 4.12 eV, where ε is 0.81 + 15i across c and −1.2 + 16i along c."]}, "run_times": {"this_property": ["r²SCAN single point with independent-particle optics (12 atoms, 847 k-points, 110 empty bands, spin-polarised): 14 min on 16 vCPUs (AMD EPYC)."]}}